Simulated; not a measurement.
{"formula": "SrPdIn2", "space_group": "Cmcm", "property": "relaxed structure and formation energy", "method": {"name": "r²SCAN", "program": "dft", "known_error": "On alloys and other crystals with few anions or none in our tests, it missed measured formation enthalpies by 0.05 eV per atom and volumes by 1.5% on average."}, "notes": ["A learned potential took the relaxation's first steps, and DFT finished it. No distortion of lower symmetry was looked for, except any that an order of spins or orbitals brings, so the crystal may be unstable against one.", "The hull is built from a list of measured and predicted phases of these elements, in the same method. Most of those were relaxed by a learned potential and then loosely by DFT, which in a few left the potential's cell as it was.", "In our tests the cohesive energies of 22 transition metals missed by 0.4 eV per atom on average, and a compound carries its elements' errors in proportion.", "The states at the Fermi level are averaged over about 0.1 eV.", "Our list of phases has no other structure of this formula, so none was compared."], "values": {"formation_energy_eV_per_atom": -0.697, "energy_above_hull_meV_per_atom": 0, "cohesive_energy_eV_per_atom": 3.37, "band_gap_eV": 0.0, "states_at_fermi_level_per_eV_per_atom": 0.4, "unenhanced_sommerfeld_coefficient_mJ_per_K2_per_mol_of_atoms": 0.94, "density_g_per_cm3": 7.12, "volume_Å3_per_atom": 24.71, "magnetic_order": "none", "dimensions_of_bonding": 3, "is_polar": false, "nearest_neighbours_Å": {"Pd–In": 2.79, "Sr–Pd": 3.07}, "neighbours": {"Sr": "3 Pd (1 at 3.07 and 2 at 3.32 Å) and 10 In (4 at 3.47, 2 at 3.52 and 4 at 3.61 Å)", "Pd": "6 In (2 at 2.79 and 4 at 2.84 Å) and 3 Sr (1 at 3.07 and 2 at 3.32 Å)", "In": "3 Pd (1 at 2.79 and 2 at 2.84 Å), 4 In (1 at 3.10, 2 at 3.22 and 1 at 3.49 Å) and 5 Sr (2 at 3.47, 1 at 3.52 and 2 at 3.61 Å)"}, "lowest_mixture_of_other_formulas": [{"formula": "SrPd2In2", "space_group": "P4/nmm", "share_of_atoms": 0.625, "formation_energy_eV_per_atom": -0.686, "structure_is_from": "Alexandria"}, {"formula": "SrIn2", "space_group": "P6_3/mmc", "share_of_atoms": 0.375, "formation_energy_eV_per_atom": -0.621, "structure_is_from": "the Materials Project"}], "energy_above_that_mixture_meV_per_atom": -36}, "structure": {"cell": {"a": 4.532, "b": 10.999, "c": 7.931}, "sites": [["Sr", "4c", 0, 0.0592, 0.25], ["Pd", "4c", 0, 0.7801, 0.25], ["In", "8f", 0, 0.3462, 0.0548]], "relaxed_in": "r²SCAN", "before_relaxation": {"source": "a calculated one from the Materials Project", "space_group": "Cmcm", "cell": {"a": 4.553, "b": 10.918, "c": 7.979}, "sites": [["Sr", "4c", 0, 0.0595, 0.25], ["Pd", "4c", 0, 0.7803, 0.25], ["In", "8f", 0, 0.3457, 0.0544]]}}, "notes_on_the_results": {"notes": ["The formation energy is relative to fcc Sr (ferromagnetic in r²SCAN, unlike the real metal; the moments lower it by about 8 meV per atom), fcc Pd (ferromagnetic in r²SCAN, unlike the real metal; the moments lower it by about 10 meV per atom) and tetragonal In.", "The relaxed crystal is itself among the listed phases, one from the Materials Project, and the Materials Project or the COD lists a sample in its space group.", "No moments survive from a start with parallel spins."]}, "run_times": {"relaxation_and_ground_state": ["r²SCAN single point, 4 runs (8 atoms): from 5 s (192 k-points, light settings) to 17 s (192 k-points, spin-polarised, light settings) on 4 vCPUs (AMD EPYC), summing to 43 s.", "r²SCAN relaxation, 2 runs (8 atoms, 5 steps): 13 s (240 k-points) and 27 s (480 k-points) on 16 vCPUs (AMD EPYC).", "r²SCAN single point with band energies (8 atoms, 240 k-points, bands at 217 k-points): 14 s on 16 vCPUs (AMD EPYC).", "Together these used 17 vCPU-minutes."]}}